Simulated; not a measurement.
{"formula": "Mg3In2Sn6", "space_group": "P-1", "property": "orbital make-up of the electronic states", "method": {"name": "r²SCAN, with Löwdin's projections of the states", "program": "our DFT code", "known_error": "In our tests on 61 crystals, our DFT code and VASP agreed within 0.05 eV on a centre and 1 point on a share nine times in ten, but another choice of orbitals often changes a share by 10 to 60% of itself, and typically moves a centre by 0.1 eV, or by 0.3 for an early metal's d and 0.7 for a metal's p."}, "notes": ["Our DFT code projects the states on free atoms' orbitals, made orthogonal by Löwdin's method, and our own script averages over energy, so counts and shares are approximate.", "A shell's centre is the mean energy of the middle 80% of its filled states, over all its element's atoms, and its marks are the means around their 10% and 90% points. Its count includes its share of the bonds, so a formally empty shell has one too.", "Energies are from the Fermi level, and states are counted down to −17 eV. A shell may have gaps between its marks, so its centre is a mean and needn't be a level. Weight in a distant band can pull a mark far out, and the centre too.", "Densities of states are of both spins, and are converged to about 5%, except beside narrow peaks and in dips. Those at the Fermi level are averaged over about 0.1 eV, so beside a steep edge they take in its tail.", "The rest of the states lies in shells that aren't named, such as most elements' outer s, or in no orbital, as between the atoms. Most metals' empty p shells aren't projected on, so their neighbours' counts and shares take in part of that weight.", "These states are calculated without spin–orbit coupling, which would split In 5p and Sn 5p.", "The remaining notes are on the crystal's structure and ground state.", "r²SCAN puts grey tin, the reference for Sn, about 0.1 eV per atom too far below white tin, the metal (against the real difference in Mehl et al., arXiv:2010.07168). So a metal's formation energy can be about 0.1 eV too high for each Sn atom, as our fit to measured intermetallics also finds, with a wide scatter. That changes its energy above the hull only where elemental Sn is a competing phase."], "caution": "The crystal's structure or ground state is in some doubt; see the notes after the results.", "values": {"filled_shells": {"In 5s": {"electrons_per_atom": 1.5, "centre_eV": -4.63, "lower_mark_eV": -8.3, "upper_mark_eV": -1.0}, "In 5p": {"electrons_per_atom": 1.9, "centre_eV": -3.69, "lower_mark_eV": -8.7, "upper_mark_eV": -0.6}, "Sn 5s": {"electrons_per_atom": 1.7, "centre_eV": -6.8, "lower_mark_eV": -9.9, "upper_mark_eV": -1.9}, "Sn 5p": {"electrons_per_atom": 2.7, "centre_eV": -3.1, "lower_mark_eV": -7.6, "upper_mark_eV": -0.6}}, "states_at_the_fermi_level_per_eV_per_atom": 0.43, "mean_states_per_eV_per_atom_in_ranges_from_the_fermi_level": {"−1.5 to 0 eV": 0.43, "−0.3 to 0 eV": 0.44, "0 to 0.3 eV": 0.45, "0 to 1.5 eV": 0.47}, "shares_at_the_fermi_level_percent": {"Sn 5p": 55, "In 5p": 14, "Sn 5s": 11, "In 5s": 6, "the rest": 14}, "states_at_the_fermi_level_per_eV_per_atom_of_its_element": {"In 5s": 0.15, "In 5p": 0.34, "Sn 5s": 0.085, "Sn 5p": 0.43}}, "structure": {"cell": {"a": 5.666, "b": 5.734, "c": 8.952, "alpha": 99.82, "beta": 87.08, "gamma": 101.35}, "sites": [["Mg", "1a", 0, 0, 0], ["Mg", "2i", 0.1989, 0.097, 0.3751], ["In", "2i", 0.1556, 0.5583, 0.1605], ["Sn", "2i", 0.2628, 0.6476, 0.524], ["Sn", "2i", 0.2999, 0.191, 0.7215], ["Sn", "2i", 0.4309, 0.7667, 0.8685]], "relaxed_in": "r²SCAN", "starting_structure": "a calculated one from the Alexandria database"}, "ground_state": {"method": "r²SCAN", "program": "our DFT code", "energy_above_hull_meV_per_atom": 153, "magnetic_order": "none"}, "notes_on_the_results": {"notes": ["Within 1.5 eV of the Fermi level the density of states, per eV and atom and averaged over about 0.1 eV, is highest (0.54) at the upper end of that range. Within 1.5 eV of the Fermi level it is lowest (0.41) at −0.90 eV.", "The remaining notes are on the crystal's structure and ground state.", "The crystal's relaxation moved far from the starting structure."]}, "run_times": {"this_property": ["Our DFT code, r²SCAN single point with density of states (11 atoms, 196 k-points, 1,152-point k-mesh for the density of states): 87 s on 16 vCPUs (AMD EPYC)."]}}